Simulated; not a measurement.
{"conductor": "Al3Zr (D023)", "space_group": "I4/mmm (139)", "shape": "a free-standing wire along [110]", "atoms_in_the_bare_cut's_repeat": "Al6Zr2", "nominal_diameter_nm_at_r²SCAN's_lattice": 0.56, "series": ["The wires of Al3Zr (D023) along [110]"], "about": "The ballistic conductance counts the channels that are open along the current, with the atoms at rest. It's the most that this perfect periodic structure could pass, with ideal contacts, and isn't a resistivity: a real line conducts far less once it's longer than a mean free path, and roughness can scatter its surface's states most.", "method": "Plane-wave PAW DFT in VASP, in r²SCAN, PBEsol and RPBE, at 450 eV, with the datasets Al and Zr_sv, about 11 Å of vacuum and no dipole correction. The structure is r²SCAN's, and in PBEsol and RPBE it's scaled evenly to that method's own bulk volume, without being relaxed again. The self-consistent run, which gives the work function, has a Gaussian smearing of 0.06 eV, and k-points that span 60 Å or more. In its fixed potential we took the bands and their slopes at 52 k-points in r²SCAN, on a mesh that is 6 times as fine near the Fermi level. Our own script then continued each level linearly across its cell of that mesh, found the chemical potential at 300 K, and averaged the number of open channels over the electrons' energies. The bulk's values are calculated likewise, along the same direction. The nominal diameter and cross-section are those of a cylinder that holds the conductor's atoms at the bulk's mean volume for an atom. The excess energy is at 0 K, over as much of the bulk crystal as its atoms make. 1 fΩ m² is 10⁻¹⁵ Ω m², and one quantum is 77.5 µS.", "structure_found_by": "Of the round cuts of about this diameter through the crystal, we took the one that breaks the fewest bonds for its girth and keeps near the formula, by a count of bonds and not by DFT. It keeps r²SCAN's bulk lattice along its axis, in the shortest repeat. PBEsol relaxed all its atoms, both as cut and from a shaken start with no symmetry. The shaken one ended no lower, to within 5 meV, so r²SCAN then relaxed the other. Longer repeats and other packings weren't searched, so it needn't be the lowest form, and a real wire might reconstruct or break up. r²SCAN's relaxation has 0.1 eV of smearing, and k-points that span 80 Å or more. With those it also tried a start with parallel moments and one with mixed signs. The cell is 0.035 eV lower with moments, so it was relaxed again with them, and the other methods start from those. Each method's final run also started from larger moments, whose state is taken, with no further relaxation, if it's over 3 meV lower. r²SCAN was also searched again with its final run's settings, from parallel and mixed moments, and the lowest settled state is taken if it's over 3 meV lower, in that method alone and with no further relaxation. Another magnetic order may be lower still.", "tests": "Our sums gave free electrons' exact conductance within 1% in one, two and three dimensions, but they can miscount at a node or a small gap, usually upwards, unless the mesh there is very fine. Several metals' bulk conductances are within about 1% of those that a second code, our DFT code, gave by another method, and CoSi's and CuAl2's within 3%. A finer mesh moved most tested bulks' by at most about 1%. In six wires, of Cu, Ru, Mo, NiAl, CoSi and NbAs, a cutoff of 600 eV, 5 Å more vacuum or denser k-points in the self-consistent run moved r²SCAN's conductance by at most 1.3%, its excess energy by 0.2% and its work function by 0.09 eV (2%). Two other settings matter more. ", "lab_check": "The conductance hasn't been checked against measurements. The work functions missed our check, on 24 clean faces of ten elements, in films of 1.5 nm or more, against Derry, Kern and Worth's recommended values (as arXiv:1902.07811 quotes them). On average r²SCAN's were 0.28 eV (5.9%) off, PBEsol's 0.20 eV (4.2%) and RPBE's 0.41 eV (8.7%), mostly too low, where our mark was 5%. Their changes between faces were 38 to 43% off, against a mark of 35%, though about 89% had the right sign.", "doubts": ["Some of these results are doubtful; see the notes after them."], "results": {"r²SCAN": {"ballistic_conductance_along": {"[110]": {"in_quanta_of_2e2_over_h": 2.2, "per_area_of_the_cross_section_per_fOhm_m2": 0.702, "the_bulk's_per_fOhm_m2": 0.43, "over_the_bulk's": 1.63, "quanta_with_the_chemical_potential_shifted_by_eV": {"-0.2": 2.95, "-0.1": 2.5, "+0.1": 2.03, "+0.2": 2.48}, "percent_in_the_up_spin": 68, "conductivity_over_the_bulk's_if_all_states_had_one_lifetime": 2.0}}, "density_of_states_at_the_chemical_potential_per_eV_and_atom_of_the_conductor": 0.385, "the_bulk's_density_of_states": 0.238, "work_function_eV": 3.57, "excess_energy_eV_per_atom": 1.36, "excess_energy_per_nominal_surface_J_m2": 1.76, "moments_in_the_atoms'_spheres_muB": {"least": -0.01, "most": 0.37, "sum": 0.76}}, "PBEsol": {"lengths_scaled_by": 0.9977, "ballistic_conductance_along": {"[110]": {"in_quanta_of_2e2_over_h": 2.62, "per_area_of_the_cross_section_per_fOhm_m2": 0.839, "the_bulk's_per_fOhm_m2": 0.435, "over_the_bulk's": 1.93, "quanta_with_the_chemical_potential_shifted_by_eV": {"-0.2": 3.52, "-0.1": 2.73, "+0.1": 2.98, "+0.2": 3.0}, "percent_in_the_up_spin": 57, "conductivity_over_the_bulk's_if_all_states_had_one_lifetime": 1.94}}, "density_of_states_at_the_chemical_potential_per_eV_and_atom_of_the_conductor": 0.94, "the_bulk's_density_of_states": 0.256, "work_function_eV": 3.6, "excess_energy_eV_per_atom": 1.422, "excess_energy_per_nominal_surface_J_m2": 1.85, "moments_in_the_atoms'_spheres_muB": {"least": 0.0, "most": 0.21, "sum": 0.46}}, "RPBE": {"lengths_scaled_by": 1.0113, "ballistic_conductance_along": {"[110]": {"in_quanta_of_2e2_over_h": 2.21, "per_area_of_the_cross_section_per_fOhm_m2": 0.689, "the_bulk's_per_fOhm_m2": 0.422, "over_the_bulk's": 1.63, "quanta_with_the_chemical_potential_shifted_by_eV": {"-0.2": 3.38, "-0.1": 2.58, "+0.1": 2.83, "+0.2": 2.99}, "percent_in_the_up_spin": 68, "conductivity_over_the_bulk's_if_all_states_had_one_lifetime": 1.97}}, "density_of_states_at_the_chemical_potential_per_eV_and_atom_of_the_conductor": 0.484, "the_bulk's_density_of_states": 0.261, "work_function_eV": 3.5, "excess_energy_eV_per_atom": 1.189, "excess_energy_per_nominal_surface_J_m2": 1.51, "moments_in_the_atoms'_spheres_muB": {"least": -0.01, "most": 0.32, "sum": 0.66}}, "PBEsol+SOC": {"no_result": "It's magnetic in PBEsol, and we added spin–orbit coupling only where there are no moments."}}, "agreement_on_the_conductance_per_area": {"[110]": {"range_across_methods_as_percent_of_their_mean": 20, "it_is": "above the bulk's in every method"}}, "inside_the_wire": {"about": "In r²SCAN. The shares of the conductance along [110] weigh each state by its projections on the atoms' spheres, which favour d orbitals.", "a_bond_joins_atoms_of_the_ideal_cut_within_A": 3.4, "percent_of_the_bulk's_bonds_lost": 46, "mean_change_in_a_bond's_length_percent": -1.2, "widest_distance_across_between_nuclei_A": 3.9, "percent_of_atoms_that_lost_a_bond": 100, "percent_of_the_conductance_on_those": 100}, "structure_in_r²SCAN": {"repeat_A": [[5.654, 0.0, 0.0]], "currents'_directions": {"[110]": [1.0, 0.0, 0.0]}, "atoms_A": [["Al", 2.827, 2.009, 6.668], ["Zr", 0.0, 1.9, 6.668], ["Al", 4.24, 3.85, 8.082], ["Al", 1.414, 3.85, 8.082], ["Al", 4.24, 3.85, 5.254], ["Al", 1.414, 3.85, 5.254], ["Al", 0.0, 5.691, 6.668], ["Zr", 2.827, 5.8, 6.668]], "their_moments_muB": [-0.02, 0.36, 0.01, 0.01, 0.01, 0.01, -0.02, 0.36]}, "notes_on_the_results": {"doubts": ["An atom moved by 0.8 Å from the ideal cut, so this has partly rebuilt itself, and may no longer have the named faces or the crystal's packing.", "It has moments in r²SCAN, unlike the bulk in these runs. r²SCAN tends to overestimate a metal's moments, so they may be too large or spurious."]}, "run_times": ["r²SCAN relaxation of a bulk crystal, in VASP, 2 runs (8 atoms): 1,002 to 1,015 s each on 16 vCPUs (Intel Xeon).", "r²SCAN bands of a bulk crystal, in VASP (8 atoms): 2,958 s on 32 vCPUs (AMD EPYC).", "PBEsol relaxation of a bulk crystal, in VASP, 2 runs (8 atoms): 116 to 493 s each on 16 vCPUs (AMD EPYC).", "PBEsol bands of a bulk crystal, in VASP (8 atoms): 1,042 s on 32 vCPUs (Intel Xeon).", "RPBE relaxation of a bulk crystal, in VASP, 2 runs (8 atoms): 124 to 1,514 s each on 16 vCPUs (AMD EPYC, Intel Xeon).", "RPBE bands of a bulk crystal, in VASP (8 atoms): 1,830 s on 32 vCPUs (AMD EPYC).", "PBEsol bands with spin–orbit coupling of a bulk crystal, in VASP (8 atoms): 4,928 s on 32 vCPUs (Intel Xeon).", "PBEsol relaxation of a wire, in VASP, 2 runs (8 atoms): 153 to 196 s each on 16 vCPUs (AMD EPYC, Intel Xeon).", "r²SCAN relaxation of a wire, in VASP, 2 runs (8 atoms): 159 to 668 s each on 16 vCPUs (AMD EPYC, Intel Xeon).", "r²SCAN single point of a wire, in VASP, 5 runs (8 atoms): 168 to 260 s each on 16 vCPUs (AMD EPYC, Intel Xeon).", "r²SCAN bands of a wire, in VASP (8 atoms): 991 s on 16 vCPUs (AMD EPYC).", "r²SCAN single point of a bulk crystal, in VASP (8 atoms): 1,781 s on 16 vCPUs (AMD EPYC).", "PBEsol bands of a wire, in VASP (8 atoms): 484 s on 16 vCPUs (AMD EPYC).", "PBEsol single point of a wire, in VASP (8 atoms): 56 s on 16 vCPUs (AMD EPYC).", "PBEsol single point of a bulk crystal, in VASP (8 atoms): 991 s on 16 vCPUs (AMD EPYC).", "RPBE bands of a wire, in VASP (8 atoms): 414 s on 16 vCPUs (AMD EPYC).", "RPBE single point of a wire, in VASP (8 atoms): 94 s on 16 vCPUs (Intel Xeon).", "RPBE single point of a bulk crystal, in VASP (8 atoms): 856 s on 16 vCPUs (AMD EPYC)."]}